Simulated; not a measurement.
{"formula": "Bi4Se5S", "space_group": "C2/m", "property": "effective masses", "method": {"name": "r²SCAN+rVV10 without spin–orbit coupling or phonons, as the bare bands' conductivity masses, averaged over each edge's carriers at 300 K", "program": "The DFT code and BoltzTraP2 26.3.1", "known_error": "In our tests on two lead chalcogenides, of whose gaps spin–orbit coupling takes much, masses without it were about four times the measured ones or more."}, "notes": ["A carrier's mass is the harmonic mean over directions.", "The distance to the next band is the least at one k-point, among the states within 0.1 eV of the edge.", "Coordinates of k are in the reciprocal axes of the conventional cell.", "The remaining notes are on the crystal's structure and ground state.", "Without spin–orbit coupling, the gap in r²SCAN+rVV10 of a compound of Pb, Bi or Po can be far wider than the real one, as it is in PbTe and Bi₂Te₃.", "With spin–orbit coupling a gap in r²SCAN+rVV10 is usually too narrow, so it needn't be nearer the real one than the gap without."], "caution": "Some of these results are doubtful; see the notes after them.", "values": {"electron_mass_mₑ": 0.22, "electron_masses_by_direction_mₑ": {"along b": 0.14, "at 2° from c": 0.2, "at 2° from the normal to the bc plane": 0.68}, "electron_density_of_states_mass_mₑ": 0.24, "effective_density_of_conduction_states_at_300_K_per_cm3": 3e+18, "conduction_bottom_at": "zone-boundary point k = (1, 0, 0)", "distance_to_the_next_conduction_band_eV": 0.52, "hole_mass_mₑ": 0.81, "hole_masses_by_direction_mₑ": {"along b": 0.49, "at 4° from c": 0.79, "at 4° from the normal to the bc plane": 2.4}, "hole_density_of_states_mass_mₑ": 2.8, "effective_density_of_valence_states_at_300_K_per_cm3": 1.2e+20, "valence_top_at": "near k = (0.3, 0.18, 0.44)", "distance_to_the_next_valence_band_eV": 0.0}, "structure": {"cell": {"a": 18.18, "b": 4.14, "c": 8.152, "beta": 104.35}, "sites": [["Bi", "4i", 0.1759, 0, 0.591], ["Bi", "4i", 0.485, 0, 0.2377], ["Se", "2a", 0, 0, 0], ["Se", "4i", 0.3333, 0, 0.6702], ["Se", "4i", 0.3331, 0, 0.156], ["S", "2c", 0, 0, 0.5]], "relaxed_in": "r²SCAN+rVV10", "starting_structure": "a calculated one from the Alexandria database"}, "ground_state": {"method": "r²SCAN+rVV10", "program": "dft", "energy_above_hull_meV_per_atom": 87, "magnetic_order": "none"}, "notes_on_the_results": {"notes": ["Spin–orbit coupling, which is left out, takes much of HSE06's gap, so the real masses may be far from these, and even several times lighter.", "Spin–orbit coupling may invert these bands, which would make these masses false."]}, "run_times": {"this_property": ["r²SCAN+rVV10 single point with band energies, 5 runs (10 atoms, 96 k-points): from 13 s (bands at 58 k-points) to 27 s (bands at 320 k-points) on 16 vCPUs (AMD EPYC), summing to 1.8 min.", "r²SCAN+rVV10 single point with band energies (10 atoms, 96 k-points, bands at 1 k-point): 15 s on 4 vCPUs (AMD EPYC).", "BoltzTraP2, band interpolation and Boltzmann transport (10 atoms, 3 bands, 577 irreducible k-points): 7 s on 4 vCPUs (AMD EPYC).", "Together these used 31 vCPU-minutes."]}}